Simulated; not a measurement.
{"formula": "Bi2Cu2O2SeS", "space_group": "P4mm", "property": "band gap", "method": {"name": "HSE06, without phonons or spin–orbit coupling, but for the values that name the coupling", "program": "dft", "known_error": "In our tests on 56 compounds of Tl, Pb or Bi, HSE06 without spin–orbit coupling missed the measured gap by 0.5 eV on average, and was usually too wide."}, "notes": ["HSE06's band edges were sought on its k-mesh, at points where the ground state's bands lie at or near their edges, and where its own levels pointed to a narrower gap. So a place that symmetry doesn't fix is usually taken from those bands, and is only rough.", "The change that spin–orbit coupling makes to the gap is from HSE06 made self-consistent with it.", "In our tests on 16 gaps under 4 eV, HSE06 with the coupling was 0.2 eV narrower than measured on average, and it can be 1 eV narrower in an ionic crystal.", "Coordinates of k are in the reciprocal axes of the conventional cell.", "The remaining notes are on the crystal's structure and ground state.", "The ground state's two gaps alone don't show whether spin–orbit coupling has inverted the bands."], "values": {"band_gap_eV": 1.26, "gap_type": "indirect", "valence_top_at": "near k = (0.18, 0.16, 0.02)", "conduction_bottom_at": "Z", "least_direct_gap_eV": 1.37, "least_direct_gap_at": "Z", "band_gap_with_spin_orbit_eV": 0.82, "least_direct_gap_with_spin_orbit_eV": 0.91}, "measured": ["Measured on BiCuOS0.5Se0.5 (alloy, P4/nmm): band gap 0.89 eV (infrared diffuse reflectance)."], "structure": {"cell": {"a": 3.891, "c": 8.831}, "sites": [["Bi", "1a", 0, 0, 0], ["Bi", "1b", 0.5, 0.5, 0.2859], ["Cu", "2c", 0.5, 0, 0.6604], ["O", "2c", 0.5, 0, 0.1394], ["Se", "1a", 0, 0, 0.4735], ["S", "1b", 0.5, 0.5, 0.8097]], "relaxed_in": "r²SCAN", "starting_structure": "a calculated one from the Open Quantum Materials Database"}, "ground_state": {"method": "r²SCAN", "program": "dft", "energy_above_hull_meV_per_atom": 0, "band_gap_eV": 0.69, "band_gap_with_spin_orbit_eV": 0.3, "magnetic_order": "none"}, "run_times": {"this_property": ["HSE06 single point with band energies (8 atoms, 147 k-points, bands at 8 k-points): 34 s on 16 vCPUs (AMD EPYC).", "HSE06+SOC single point with band energies (8 atoms, 147 k-points, bands at 3 k-points): 5.3 min on 16 vCPUs (AMD EPYC).", "Together these used 93 vCPU-minutes."]}}